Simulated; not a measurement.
{"material": "amorphous Si₂₈Sr₂₆Al₂₃Zr₂₃ oxide", "nominal_atomic_percent": {"Al": 8.76, "O": 61.9, "Si": 10.67, "Sr": 9.9, "Zr": 8.76}, "how_its_cells_were_made": "The learned potential PET-MAD-S 1.6 cooled 6 melts of about 100 atoms (starting temperature 3800 to 4400 K) at 84 to 97 K/ps, with its pressure corrected to DFT's, to 45% of their starting temperature, and then to 300 K in a few ps. VASP, in r²SCAN+rVV10 without spin, then relaxed each glass's atoms and volume at 0 K. Springs kept the hot anions from pairing. So fast a quench leaves more disorder than a real glass has, and the composition may really crystallise or unmix.", "cell": "Number 4 of 6. One cell's values scatter about the glass's.", "atoms_in_the_cell": {"Al": 10, "O": 63, "Si": 11, "Sr": 10, "Zr": 8}, "structure": {"method": "A learned potential's quench, last relaxed in r²SCAN+rVV10 by our DFT code.", "cubic_cell_side_angstrom": 11.089, "positions_angstrom": {"Al": [[8.38, 1.67, 5.79], [6.52, 5.54, 2.05], [5.45, 8.34, 1.31], [4.4, 8.19, 6.05], [3.33, 0.21, 11.0], [3.15, 2.66, 3.65], [5.53, 0.32, 1.67], [3.61, 10.65, 7.79], [6.7, 6.23, 10.55], [1.65, 5.02, 2.68]], "O": [[8.68, 9.64, 9.09], [2.3, 1.07, 3.49], [0.34, 3.71, 2.83], [0.89, 2.61, 8.0], [3.67, 7.06, 4.95], [0.89, 9.55, 10.12], [8.35, 5.83, 10.08], [3.44, 9.62, 6.3], [6.15, 9.9, 1.04], [1.34, 4.67, 9.82], [1.47, 4.98, 7.02], [6.05, 8.52, 5.52], [4.56, 1.26, 0.52], [7.3, 7.06, 7.37], [10.9, 10.1, 5.67], [4.53, 10.93, 3.1], [11.09, 8.46, 7.8], [6.31, 5.81, 5.56], [5.44, 2.56, 8.75], [7.27, 4.16, 7.74], [8.16, 3.3, 5.13], [4.89, 2.59, 4.07], [2.9, 6.36, 2.44], [8.18, 9.86, 6.54], [8.46, 7.32, 5.03], [2.31, 7.71, 9.0], [2.81, 3.64, 2.24], [1.84, 1.0, 10.41], [10.01, 5.94, 3.67], [10.03, 7.95, 1.96], [9.32, 5.24, 1.32], [8.03, 2.14, 9.24], [6.93, 1.65, 6.81], [5.36, 9.97, 7.93], [4.89, 8.06, 2.91], [10.66, 0.41, 9.15], [5.2, 5.48, 3.26], [4.87, 3.83, 6.54], [10.09, 4.41, 8.57], [3.88, 1.24, 7.05], [6.18, 4.73, 0.54], [7.47, 4.42, 3.01], [2.12, 9.45, 3.56], [3.2, 3.56, 8.48], [10.76, 3.85, 5.44], [9.31, 2.17, 2.53], [1.8, 10.89, 7.96], [1.47, 5.59, 4.43], [0.6, 5.97, 1.51], [9.7, 1.31, 6.87], [10.25, 3.03, 10.78], [3.64, 10.22, 9.63], [8.09, 0.62, 4.38], [2.62, 10.57, 1.33], [11.0, 7.17, 10.15], [4.08, 7.93, 0.26], [6.75, 7.09, 1.18], [4.59, 7.24, 7.51], [9.04, 10.7, 2.09], [2.28, 3.19, 5.14], [5.24, 5.74, 9.53], [6.92, 1.3, 2.09], [6.39, 7.99, 9.81]], "Si": [[1.1, 11.04, 9.41], [2.9, 10.7, 2.95], [1.6, 4.03, 8.37], [4.27, 2.71, 7.59], [1.23, 4.4, 5.47], [10.21, 6.36, 2.13], [4.1, 6.76, 3.42], [6.97, 2.61, 8.14], [8.34, 0.89, 2.76], [0.76, 8.15, 9.2], [7.06, 7.27, 5.71]], "Sr": [[9.3, 9.28, 4.06], [9.25, 5.46, 6.71], [7.9, 3.08, 0.53], [1.71, 8.18, 1.25], [0.53, 1.85, 1.43], [8.52, 9.01, 0.33], [5.62, 0.01, 5.36], [3.92, 3.91, 11.04], [1.14, 1.12, 5.92], [1.41, 8.19, 5.54]], "Zr": [[4.25, 8.2, 9.43], [9.63, 3.98, 3.6], [6.19, 3.97, 4.57], [10.3, 5.25, 10.42], [7.11, 9.03, 8.13], [9.91, 10.25, 7.41], [10.1, 2.43, 8.86], [5.65, 5.48, 7.64]]}}, "density": {"method": "The volume that VASP's r²SCAN+rVV10 gave after the learned potential's quench.", "known_error": "It was 4% from the measured density (root mean square) in 45 oxide glasses and dense films.", "g_per_cm3": 3.89}, "thermal_conductivity": {"method": "Calculated by the harmonic theory of Allen and Feldman, in r²SCAN+rVV10 without spin, by our plane-wave PAW DFT code. That relaxed the cell's atoms again at its volume, to 0.003 eV/Å, and found its force constants by perturbation theory, at 500 eV and Γ. They were interpolated to 4×4×4 wavevectors, with the long-ranged forces of the Born charges. A mode's diffusivity sums its couplings to the others by the heat flux, and we gave that sum's delta function a Gaussian's standard deviation of 1.2 meV, which is four spacings of the lower half of the modes. The modes have Bose–Einstein statistics, and the structure is frozen at every temperature. Anharmonicity, the long free paths of sound waves, any electrons' heat and a film's interfaces are left out.", "known_error": "It usually reads low, and it failed its check on films. For about 55 bulk oxide glasses at room temperature, it gave a median 0.8 of the measured value, and 0.65 to 1.1 for eight in ten. About a quarter of those were measured as diffusivities, which we multiplied by our own heat capacities. For 19 oxide and nitride films the median was 0.8 too, but that range was 0.5 to 1.6, and it predicted the changes between one laboratory's films no better than assuming none. In–Zn and In–Ga–Zn oxides read 0.45 to 0.75, and no oxide of Hf or Zr could be checked. Other temperatures are nearly unchecked, and the cold values can be much lower still, as Si₃N₄'s was at 100 K.", "at_300_k_w_per_m_k": 0.744, "along_x_y_and_z_at_300_k_w_per_m_k": [0.799, 0.712, 0.721], "by_temperature_w_per_m_k": {"100 K": 0.392, "150 K": 0.53, "200 K": 0.626, "250 K": 0.694, "300 K": 0.744, "400 K": 0.809, "500 K": 0.847, "600 K": 0.871}}, "dielectric_response": {"method": "Perturbation theory in r²SCAN+rVV10 by our DFT code, on a shifted 2×2×2 mesh, with the ions' part from the harmonic modes at Γ. One soft mode can dominate that part in a cell.", "known_error": "These weren't themselves checked against measurements. In 356 oxide cells both constants were a median 2% above those of a method in VASP, whose static constant erred by about 25% against measured oxides. That one was 1.6 to 1.8 times too high for five of nine films with much La or Zr, and only 0.4 to 0.6 of the four highest measured constants, those of Nb₂O₅, SrTa₂O₆, LaLuO₃ and a bismuth borate.", "electronic_dielectric_constant": 3.07, "static_dielectric_constant": 12.0, "mean_born_charges_e": {"Al": 2.74, "O": -1.96, "Si": 3.14, "Sr": 2.53, "Zr": 4.5}}, "run_times": ["r²SCAN+rVV10 relaxation, perturbation theory with a field and Allen–Feldman sums in our DFT code (102 atoms): 370 s on 16 vCPUs (AMD EPYC)."]}